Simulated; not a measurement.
{"formula": "Sr4Zn3F14", "space_group": "P-62m", "property": "effective masses", "method": {"name": "r²SCAN without spin–orbit coupling or phonons, as the bare bands' conductivity masses, averaged over each edge's carriers at 300 K", "program": "The DFT code and BoltzTraP2 26.3.1"}, "notes": ["A carrier's mass is the harmonic mean over directions.", "The distance to the next band is the least at one k-point, among the states within 0.1 eV of the edge.", "The remaining notes are on the crystal's structure and ground state.", "The gap of a halide in r²SCAN is typically 25 to 35% too narrow, by our tests."], "caution": "Some of these results are doubtful; see the notes after them.", "structure": {"cell": {"a": 6.763, "c": 7.115}, "sites": [["Sr", "2c", "1/3", "2/3", 0], ["Sr", "2e", 0, 0, 0.2382], ["Zn", "3g", 0.4582, 0, 0.5], ["F", "2d", "1/3", "2/3", 0.5], ["F", "3f", 0.7333, 0, 0], ["F", "3g", 0.7586, 0, 0.5], ["F", "6i", 0.3903, 0, 0.2325]], "relaxed_in": "r²SCAN", "starting_structure": "a measured one from the Crystallography Open Database"}, "values": {"electron_mass_mₑ": 0.58, "electron_masses_by_direction_mₑ": {"in the ab plane": 0.56, "along c": 0.64}, "electron_density_of_states_mass_mₑ": 0.58, "effective_density_of_conduction_states_at_300_K_per_cm3": 1.1e+19, "conduction_bottom_at": "Γ", "distance_to_the_next_conduction_band_eV": 2.77, "hole_mass_mₑ": 14, "hole_masses_by_direction_mₑ": {"in the ab plane": 16, "along c": 12}, "hole_density_of_states_mass_mₑ": 21, "effective_density_of_valence_states_at_300_K_per_cm3": 2.4e+21, "valence_top_at": "L", "distance_to_the_next_valence_band_eV": 0.0}, "ground_state": {"method": "r²SCAN", "program": "dft", "energy_above_hull_meV_per_atom": 6, "magnetic_order": "none"}, "notes_on_the_results": {"notes": ["The remaining notes are on the crystal's structure and ground state.", "The crystal's relaxation began in space group Cm with 21 atoms in the primitive cell, and ended within 0.03 Å of the higher symmetry of space group P-62m."], "on_the_method": {"known_error": "We have no test on bands as narrow as its holes', whose masses depend strongly on the functional, and whose real carriers often hop as small polarons, while in our tests the electrons' masses of 12 semiconductors were 8% off HSE06's."}}, "run_times": {"this_property": ["r²SCAN single point with band energies, 5 runs (21 atoms, 36 k-points): from 18 s (bands at 55 k-points) to 76 s (bands at 320 k-points) on 16 vCPUs, summing to 3.8 min.", "BoltzTraP2, band interpolation and Boltzmann transport (21 atoms, 4 bands, 442 irreducible k-points): 5 s on 4 vCPUs (Intel Xeon).", "Together these used 61 vCPU-minutes."]}}